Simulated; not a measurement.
{"formula": "La2Te", "space_group": "I4/mmm", "property": "surface energy and work function", "of": {"face": "(1 0 1)", "terminations": ["half a plane of La, with La at 0.80 Å and La at 1.59 Å beneath it as cut", "half a plane of La, with Te at 0.81 Å beneath it as cut"]}, "method": {"name": "r²SCAN+rVV10 on a slab", "program": "dft", "known_error": "In our r²SCAN tests, work functions were 0.2 eV too low on average and up to 0.7 (37 faces of 16 crystals), and five elements' mean surface energies within 21% of measurement; compounds' are untested."}, "notes": ["The surface stress is rough: in our test on one face of a metal, it went from 0.8 to 1.9 N/m with the mesh and the thickness.", "The cut leaves half of one plane on each side, and a face that ends in a whole plane can have very different values.", "The cut breaks 16.3 La–La (3.24 to 4.14 Å) and 15.2 La–Te (3.32 to 3.40 Å) bonds per nm², for the two new faces together.", "The slab's two sides differ, so its energy and stress are their means, and any pair of numbers is in the order of the terminations.", "The slab is bare and stoichiometric. A learned potential (PET-OMat) chose its cut and starting positions, from which r²SCAN+rVV10 relaxed it, with its middle held. A reconstruction may have been missed, and no other thickness was tried.", "The values leave out spin–orbit coupling."], "values": {"mean_surface_energy_J_per_m2": 0.97, "work_function_eV": [2.85, 2.92], "mean_tensile_surface_stress_averaged_over_directions_N_per_m": 1.1, "outer_atoms_move_out_from_slab_middle_A": [{"La": -0.24}, {"La": -0.39}]}, "structure": {"cell": {"a": 4.581, "c": 18.156}, "sites": [["La", "4c", 0, 0.5, 0], ["La", "4e", 0, 0, 0.1791], ["Te", "4e", 0, 0, 0.3617]], "relaxed_in": "r²SCAN+rVV10", "starting_structure": "a calculated one from the Alexandria database", "slab": {"atoms": 36, "thickness_A": 13.3, "surface_cell": {"a": 4.58, "b": 18.73, "gamma": 90.0}}}, "ground_state": {"method": "r²SCAN+rVV10", "program": "dft", "energy_above_hull_meV_per_atom": 0, "magnetic_order": "none"}, "notes_on_the_results": {"notes": ["Another cut of this face gives 0.93 J/m², as the mean of its two sides.", "Another cut of this face gives 1.0 J/m²."]}, "run_times": {"this_property": ["The learned potential PET-OMat, first guess at the structure, which DFT may not use (6 atoms): 8 s on 4 vCPUs (Intel Xeon).", "The learned potential PET-OMat, screening and relaxations of candidate slabs, 3 runs (at most 96 atoms): from 28 s (1 face) to 1.9 min (12 faces) on 16 vCPUs (AMD EPYC), summing to 3.0 min.", "r²SCAN+rVV10 relaxation in a fixed cell, 2 runs (cell with vacuum): 43 s (12 atoms, 64 k-points, 5 steps) and 4.2 min (18 atoms, 32 k-points, 6 steps) on 4 vCPUs (AMD EPYC).", "r²SCAN+rVV10 relaxation in a fixed cell, 4 runs (cell with vacuum): from 2.5 min (18 atoms, 32 k-points, 5 steps) to 3.6 min (36 atoms, 16 k-points, 6 steps) on 16 vCPUs (Intel Xeon), summing to 12 min.", "r²SCAN+rVV10 single point, 5 runs: from 52 s (12 atoms, 144 k-points, cell with vacuum) to 6.4 min (18 atoms, 72 k-points, cell with vacuum) on 4 vCPUs, summing to 15 min.", "r²SCAN+rVV10 single point, 6 runs: from 38 s (12 atoms, 648 k-points) to 2.6 min (36 atoms, 36 k-points, cell with vacuum) on 16 vCPUs (Intel Xeon), summing to 7.7 min.", "Together these used 7.5 vCPU-hours.", "These runs were for 6 cuts of its faces together."]}}